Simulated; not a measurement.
{"formula": "Mn4Ge2CN", "space_group": "P-3m1", "property": "plasma frequency and Fermi velocity", "method": {"name": "r²SCAN", "program": "The DFT code and BoltzTraP2 26.3.1", "known_error": "In our tests on 28 metals, its plasma frequencies missed the measured ones by 13% in the median and were mostly too high, most of all in the magnets Fe and FeSn, at 1.7 and 2.6 times the measured."}, "notes": ["BoltzTraP2 interpolated the bands from 2116 irreducible k-points. The sums over the Fermi surface are at 300 K, without spin–orbit coupling, averaged over magnetic domains. The plasma frequency is Drude's, unscreened. All electrons are taken to have one mean free path λ, which isn't calculated. Correlations that make electrons heavier are left out.", "These are the figures of the magnetic order that is given, and can change much with that order.", "The remaining notes are on the crystal's structure and ground state.", "r²SCAN can give a metal moments that are too large, or that the real one lacks, and can choose the wrong order.", "r²SCAN's large moments on Mn made several metals' volumes over 5% too large in our tests."], "caution": "The crystal's structure or ground state is in some doubt; see the notes after the results.", "values": {"plasma_frequency_eV": 2.82, "rms_fermi_velocity_1e5_m_per_s": 3.09, "resistivity_times_mean_free_path_1e-16_ohm_m2": 21.3, "lowest_plasma_frequency_eV": 2.4, "highest_plasma_frequency_eV": 3.0, "resistivity_times_mean_free_path_along_best_axis_1e-16_ohm_m2": 19.6, "resistivity_times_mean_free_path_along_worst_axis_1e-16_ohm_m2": 25.7}, "structure": {"cell": {"a": 2.998, "c": 12.418}, "sites": [["Mn", "2d", "1/3", "2/3", 0.087], ["Mn", "2d", "1/3", "2/3", 0.4088], ["Ge", "2d", "1/3", "2/3", 0.7542], ["C", "1a", 0, 0, 0], ["N", "1b", 0, 0, 0.5]], "relaxed_in": "r²SCAN", "starting_structure": "a calculated one from the Open Quantum Materials Database"}, "ground_state": {"method": "r²SCAN", "program": "dft", "energy_above_hull_meV_per_atom": 103, "magnetic_order": "antiferromagnetic"}, "notes_on_the_results": {"notes": ["The plasma frequency is 3.00 eV in the ab plane and 2.40 along c, with a root mean square of 2.82. On their own k-mesh, these sums have 0.38 states per eV and atom at the Fermi level.", "The resistivity times λ is 19.6 × 10⁻¹⁶ Ω m² in the ab plane and 25.7 along c, with a harmonic mean of 21.3.", "The remaining notes are on the crystal's structure and ground state.", "In its magnetic order, a distortion strains the crystal by up to 0.4% and shifts atoms by up to 0.08 Å, which is averaged out in the structure that is given."]}, "run_times": {"this_property": ["r²SCAN single point with band energies, 11 runs (16 atoms, 432 k-points, spin-polarised): from 30 s (bands at 110 k-points) to 96 s (bands at 529 k-points) on 16 vCPUs, summing to 9.8 min.", "BoltzTraP2, band interpolation and Boltzmann transport, 4 runs (16 atoms): from 5 s (12 bands, 110 irreducible k-points) to 23 s (14 bands, 2,116 irreducible k-points) on 4 vCPUs (AMD EPYC), summing to 43 s.", "Together these used 2.7 vCPU-hours."]}}